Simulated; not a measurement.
{"formula": "Ba4Sb6O19", "space_group": "I23", "property": "phonon spectrum", "method": {"name": "harmonic phonons by finite displacements in r²SCAN", "program": "The DFT code for the forces and phonopy 4.13 for the interpolation, with our own scripts for the force constants and sums", "known_error": "In our tests of r²SCAN on insulators without moments, the highest optical frequency at Γ, without any longitudinal shift, was typically 1.3% from the measured one (91 crystals) and the entropy at 298 K 1.2% (62), with nine in ten within about 6 and 4%, but one soft polar mode was 30% too low."}, "notes": ["The force constants are from frozen waves at 3 distinct wavevectors, on a superlattice that is at least 16 Å across.", "The LO–TO splitting is from Born charges and ε∞ found by perturbation theory with r²SCAN.", "The sums over the modes are given whether or not the crystal survives to each temperature, and leave out anharmonicity and thermal expansion.", "An instability between the calculated wavevectors could be missed, as could a weak one to a uniform strain.", "The Debye temperature is that of a Debye spectrum with the same mean frequency, and can lie far from the usual one, which rests on the sound waves.", "The dispersion's lines are in the reciprocal axes of the conventional cell, and run from Γ up to the wave that doubles the primitive cell. A point with * is interpolated, which is least sure for the lowest branches, and can make a real mode imaginary. At ζ = 0 the longitudinal modes have their shift for that direction.", "The values leave out spin–orbit coupling.", "The remaining notes are on the crystal's structure and ground state.", "The gap in r²SCAN is typically 20 to 30% too narrow, by our tests."], "values": {"has_imaginary_modes": false, "highest_frequency_cm-1": 772, "optical_frequencies_at_gamma_cm-1": [77, 77, 77, 85, 85, 85, 108, 108, 108, 113, 113, 126, 126, 126, 140, 162, 162, 162, 192, 194, 194, 194, 198, 198, 198, 212, 212, 212, 241, 273, 273, 273, 302, 302, 302, 302, 302, 317, 317, 317, 329, 329, 348, 348, 348, 368, 368, 368, 419, 419, 419, 442, 442, 442, 446, 472, 472, 476, 476, 476, 525, 525, 525, 549, 549, 549, 559, 565, 565, 565, 610, 610, 630, 630, 630, 633, 668, 668, 668, 742, 742, 742, 756, 756], "frequencies_at_zone_boundary_cm-1": {"N": [59, 59, 66, 69, 72, 86, 87, 97, 98, 104, 106, 117, 118, 126, 136, 136, 141, 145, 146, 152, 162, 182, 186, 187, 196, 197, 201, 204, 212, 214, 236, 252, 254, 263, 281, 287, 294, 297, 301, 312, 312, 320, 324, 324, 334, 337, 356, 365, 379, 380, 397, 421, 422, 425, 439, 442, 444, 449, 458, 468, 474, 482, 487, 515, 522, 530, 536, 553, 567, 570, 575, 587, 595, 597, 612, 630, 631, 635, 654, 662, 670, 716, 731, 741, 744, 759, 763], "H": [62, 62, 62, 84, 84, 84, 96, 96, 96, 105, 105, 105, 119, 119, 134, 134, 134, 146, 154, 154, 154, 184, 184, 184, 198, 198, 198, 223, 223, 223, 244, 244, 269, 269, 279, 279, 279, 303, 303, 303, 314, 314, 314, 318, 358, 358, 358, 361, 361, 361, 370, 431, 431, 431, 443, 443, 443, 455, 455, 472, 472, 472, 508, 526, 526, 526, 544, 544, 544, 581, 581, 581, 609, 609, 617, 625, 625, 625, 668, 668, 668, 713, 713, 746, 746, 746, 772]}, "dispersion_cm-1": {"(ζ, 0, 0)": {"ζ = 0": [0, 0, 0, 77, 77, 80, 85, 85, 86, 108, 108, 109, 113, 113, 127, 127, 127, 140, 162, 162, 166, 192, 194, 194, 196, 198, 198, 207, 212, 212, 212, 241, 273, 273, 275, 302, 302, 302, 302, 306, 317, 317, 322, 329, 329, 348, 348, 360, 368, 368, 403, 419, 419, 430, 442, 442, 442, 446, 472, 472, 476, 476, 478, 525, 525, 532, 549, 549, 559, 563, 565, 565, 580, 610, 610, 629, 629, 633, 667, 668, 668, 712, 742, 742, 746, 756, 756], "ζ = 1/2*": [46, 49, 73, 73, 75, 84, 87, 95, 96, 104, 107, 107, 110, 119, 127, 140, 140, 149, 153, 156, 164, 182, 185, 188, 195, 198, 201, 212, 213, 219, 224, 247, 266, 274, 275, 282, 297, 301, 306, 308, 311, 313, 319, 329, 335, 345, 355, 364, 368, 377, 388, 420, 426, 429, 441, 443, 444, 450, 460, 470, 474, 477, 489, 517, 525, 529, 546, 555, 556, 571, 577, 581, 581, 609, 614, 627, 631, 635, 658, 667, 670, 710, 730, 742, 745, 751, 769], "ζ = 1": [62, 62, 62, 84, 84, 84, 96, 96, 96, 105, 105, 105, 119, 119, 134, 134, 134, 146, 154, 154, 154, 184, 184, 184, 198, 198, 198, 223, 223, 223, 244, 244, 269, 269, 279, 279, 279, 303, 303, 303, 314, 314, 314, 318, 358, 358, 358, 361, 361, 361, 370, 431, 431, 431, 443, 443, 443, 455, 455, 472, 472, 472, 508, 526, 526, 526, 544, 544, 544, 581, 581, 581, 609, 609, 617, 625, 625, 625, 668, 668, 668, 713, 713, 746, 746, 746, 772]}, "(ζ, ζ, 0)": {"ζ = 0": [0, 0, 0, 77, 77, 80, 85, 85, 86, 108, 108, 109, 113, 113, 127, 127, 127, 140, 162, 162, 166, 192, 194, 194, 196, 198, 198, 207, 212, 212, 212, 241, 273, 273, 275, 302, 302, 302, 302, 306, 317, 317, 322, 329, 329, 348, 348, 360, 368, 368, 403, 419, 419, 430, 442, 442, 442, 446, 472, 472, 476, 476, 478, 525, 525, 532, 549, 549, 559, 563, 565, 565, 580, 610, 610, 629, 629, 633, 667, 668, 668, 712, 742, 742, 746, 756, 756], "ζ = 1/4*": [34, 41, 61, 75, 78, 82, 84, 88, 93, 102, 107, 112, 114, 117, 121, 134, 137, 142, 158, 162, 165, 185, 189, 195, 196, 199, 199, 205, 211, 214, 220, 245, 266, 277, 279, 282, 296, 300, 307, 309, 313, 317, 322, 326, 334, 340, 355, 364, 369, 376, 400, 420, 421, 427, 441, 441, 443, 449, 464, 470, 475, 480, 482, 519, 524, 531, 542, 553, 563, 565, 571, 576, 584, 607, 611, 630, 632, 632, 661, 665, 670, 714, 736, 743, 743, 758, 760], "ζ = 1/2": [59, 59, 66, 69, 72, 86, 87, 97, 98, 104, 106, 117, 118, 126, 136, 136, 141, 145, 146, 152, 162, 182, 186, 187, 196, 197, 201, 204, 212, 214, 236, 252, 254, 263, 281, 287, 294, 297, 301, 312, 312, 320, 324, 324, 334, 337, 356, 365, 379, 380, 397, 421, 422, 425, 439, 442, 444, 449, 458, 468, 474, 482, 487, 515, 522, 530, 536, 553, 567, 570, 575, 587, 595, 597, 612, 630, 631, 635, 654, 662, 670, 716, 731, 741, 744, 759, 763]}, "(ζ, ζ, ζ)": {"ζ = 0": [0, 0, 0, 77, 77, 80, 85, 85, 86, 108, 108, 109, 113, 113, 127, 127, 127, 140, 162, 162, 166, 192, 194, 194, 196, 198, 198, 207, 212, 212, 212, 241, 273, 273, 275, 302, 302, 302, 302, 306, 317, 317, 322, 329, 329, 348, 348, 360, 368, 368, 403, 419, 419, 430, 442, 442, 442, 446, 472, 472, 476, 476, 478, 525, 525, 532, 549, 549, 559, 563, 565, 565, 580, 610, 610, 629, 629, 633, 667, 668, 668, 712, 742, 742, 746, 756, 756], "ζ = 1/2*": [68, 68, 68, 73, 80, 82, 82, 82, 112, 112, 112, 117, 129, 129, 129, 133, 136, 147, 147, 147, 147, 188, 188, 188, 193, 198, 205, 207, 207, 207, 253, 253, 253, 266, 266, 266, 293, 308, 308, 308, 311, 318, 325, 325, 325, 352, 352, 352, 393, 393, 393, 424, 424, 424, 437, 439, 442, 454, 454, 454, 484, 484, 484, 527, 527, 527, 528, 533, 571, 571, 571, 601, 602, 602, 602, 632, 632, 632, 652, 658, 667, 729, 729, 729, 757, 757, 757], "ζ = 1": [62, 62, 62, 84, 84, 84, 96, 96, 96, 105, 105, 105, 119, 119, 134, 134, 134, 146, 154, 154, 154, 184, 184, 184, 198, 198, 198, 223, 223, 223, 244, 244, 269, 269, 279, 279, 279, 303, 303, 303, 314, 314, 314, 318, 358, 358, 358, 361, 361, 361, 370, 431, 431, 431, 443, 443, 443, 455, 455, 472, 472, 472, 508, 526, 526, 526, 544, 544, 544, 581, 581, 581, 609, 609, 617, 625, 625, 625, 668, 668, 668, 713, 713, 746, 746, 746, 772]}}, "density_of_states": {"bin_width_cm-1": 40, "percent_of_modes": [0, 5, 10, 8, 7, 5, 5, 8, 6, 4, 4, 8, 3, 5, 6, 6, 3, 1, 5, 1]}, "mean_frequency_cm-1": 358, "mean_frequency_by_element_cm-1": {"Ba": 106, "Sb": 241, "O": 448}, "debye_temperature_of_the_mean_frequency_K": 687, "widest_gap_cm-1": 40, "branch_groups": [{"branches": 21, "range_cm-1": [0, 166], "kinetic_energy_percent": {"Ba": 54, "Sb": 33, "O": 13}}, {"branches": 30, "range_cm-1": [182, 403], "kinetic_energy_percent": {"O": 69, "Sb": 29}}, {"branches": 3, "range_cm-1": [419, 431], "kinetic_energy_percent": {"O": 90}}, {"branches": 9, "range_cm-1": [437, 508], "kinetic_energy_percent": {"O": 91}}, {"branches": 12, "range_cm-1": [515, 617], "kinetic_energy_percent": {"O": 93}}, {"branches": 3, "range_cm-1": [625, 635], "kinetic_energy_percent": {"O": 96}}, {"branches": 3, "range_cm-1": [652, 670], "kinetic_energy_percent": {"O": 96}}, {"branches": 6, "range_cm-1": [710, 772], "kinetic_energy_percent": {"O": 95}}], "zero_point_energy_meV_per_atom": 66.6, "vibrational_free_energy_meV_per_atom": {"50 K": 66, "100 K": 65, "200 K": 55, "298 K": 38, "600 K": -50, "1000 K": -223}, "vibrational_entropy_J_per_K_mol_atoms": {"50 K": 1.6, "100 K": 5.4, "200 K": 13.3, "298 K": 20.1, "600 K": 35.0, "1000 K": 47.1}, "isochoric_heat_capacity_J_per_K_mol_atoms": {"50 K": 3.3, "100 K": 8.0, "200 K": 15.0, "298 K": 19.0, "600 K": 23.1, "1000 K": 24.2}, "isochoric_specific_heat_at_298_K_J_per_g_K": 0.348, "mean_on_site_force_constant_N_per_m": {"Ba": 108, "Sb": 573, "O": 219}, "rms_displacement_along_one_axis_at_298_K_Å": {"Ba": 0.085, "Sb": 0.057, "O": 0.081}, "rms_displacement_along_one_axis_at_0_K_Å": {"Ba": 0.037, "Sb": 0.029, "O": 0.055}}, "structure": {"cell": {"a": 9.558}, "sites": [["Ba", "8c", 0.1518, 0.1518, 0.1518], ["Sb", "12e", 0.1596, 0.5, 0], ["O", "2a", 0, 0, 0], ["O", "12d", 0.363, 0, 0], ["O", "24f", 0.0178, 0.2906, 0.6575]], "relaxed_in": "r²SCAN", "starting_structure": "a calculated one from the Alexandria database"}, "ground_state": {"method": "r²SCAN", "program": "dft", "energy_above_hull_meV_per_atom": 0, "magnetic_order": "none"}, "notes_on_the_results": {"notes": ["The optical frequencies at Γ are without the shift of the longitudinal modes, which takes none above the highest.", "The zone's boundary is listed only where a wave doubles the cell. The softest mode there has 45% of its kinetic energy on Sb, 36% on Ba and 19% on O. O moves furthest."]}, "run_times": {"this_property": ["r²SCAN single point (29 atoms, 4×4×4 k-mesh): 28 s on 4 vCPUs (AMD EPYC).", "r²SCAN single point, 68 runs: from 19 s (29 atoms, 4×4×4 k-mesh) to 60 s (58 atoms, 32 k-points) on 16 vCPUs (AMD EPYC), summing to 41 min.", "r²SCAN DFPT permittivity and Born charges with their ground state (29 atoms, 32 k-points, further k-points of its own for the field's response): 51 s on 16 vCPUs (AMD EPYC).", "phonopy, phonon spectrum and thermal properties from given force constants (29 atoms): 5 s on 4 vCPUs (AMD EPYC).", "phonopy, phonon density of states from given force constants (29 atoms): 3 s on 4 vCPUs (AMD EPYC).", "phonopy, phonon dispersion from given force constants (29 atoms): 3 s on 4 vCPUs (AMD EPYC).", "Together these used 11 vCPU-hours."]}}